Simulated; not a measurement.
{"formula": "Y3OsO7", "space_group": "C222_1", "property": "a calculation that gave no result", "of": {"calculation": "magnetocrystalline anisotropy", "settings": {"functional": "r2SCAN", "self-consistent": false}}, "method": {"name": "magnetocrystalline anisotropy, for the crystal as relaxed in r²SCAN", "program": "dft"}, "notes": ["The remaining notes are on the crystal's structure and ground state.", "With spin–orbit coupling a gap in r²SCAN is usually too narrow, so it needn't be nearer the real one than the gap without.", "The magnetic orders were compared without spin–orbit coupling, which is strong on Os, and can change which is lowest.", "r²SCAN can choose the wrong magnetic order, or give one to a crystal that really has none."], "caution": "The crystal's structure or ground state is in some doubt; see the notes after the results.", "structure": {"cell": {"a": 7.415, "b": 10.441, "c": 7.374}, "sites": [["Y", "4a", 0.0039, 0, 0], ["Y", "8c", 0.2339, 0.2665, 0.7507], ["Os", "4a", 0.5, 0, 0], ["O", "4b", 0, 0.1306, 0.25], ["O", "4b", 0, 0.5655, 0.25], ["O", "4b", 0, 0.8623, 0.25], ["O", "8c", 0.195, 0.3762, 0.0291], ["O", "8c", 0.1974, 0.3767, 0.4723]], "relaxed_in": "r²SCAN", "starting_structure": "a calculated one from the Alexandria database"}, "ground_state": {"method": "r²SCAN", "program": "dft", "energy_above_hull_meV_per_atom": 0, "magnetic_order": "antiferromagnetic"}, "notes_on_the_results": {"notes": ["The anisotropy is not settled, since the spins' response to spin–orbit coupling could not be solved in second variation. Self-consistent runs, which don't need that response, weren't made.", "The remaining notes are on the crystal's structure and ground state.", "The crystal's structure is within 0.1 Å of space group Cmcm.", "Without a U, the gap in r²SCAN of a compound with moments on an open d shell can be several times too narrow."]}, "run_times": {"this_calculation": ["r²SCAN single point with force-theorem magnetic anisotropy, stopped by an error (22 atoms, 45 k-points, spin-polarised): 59 s on 16 vCPUs (Intel Xeon).", "r²SCAN single point (22 atoms, 45 k-points, spin-polarised): 21 s on 16 vCPUs (Intel Xeon).", "pymatgen, Ewald sums of magnetic dipoles: 1 s on 4 vCPUs (AMD EPYC).", "Together these used 21 vCPU-minutes."]}}